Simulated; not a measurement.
{"material": "amorphous Ti₀.₆Sr₀.₄O₁.₆ on GaN", "family": "amorphous insulators on GaN and silicon carbide", "design": {"channel": "GaN", "host": "Ti", "guest": "Sr", "share": 0.4, "nitrogen": 0}, "what": "one periodic stack of amorphous Ti₀.₆Sr₀.₄O₁.₆ and GaN(0001), with two interfaces", "formula": "Ga120Sr16Ti24H18N120O73", "method": "Quenched from the melt with the learned potential PET-MAD, and partly relaxed in r²SCAN with the channel's inner planes held. The barriers use this stack's line-up, HSE06 edges for the channel, and dielectric-dependent PBE0 edges for the vibrating glass. The channel is two mirrored halves, whose backs are capped with hydrogen and face each other across a gap.", "check_against_measurements": {"summary": "Barriers for holes were compared with 18 photoemission values from three groups, mostly of simple oxides on GaN. A change of insulator within one group's values was 0.63 eV off, against 1.03 eV for predicting no change, but among the metal oxides alone it was hardly better than predicting no change. Barriers for electrons failed the same check (1.6 eV off, no better than no change), and oxynitrides, the interface's own dipole and the other properties are unchecked.", "properties": {"barrier for holes": {"bar": "missed, with an error in a change of 0.63 eV, where 0.5 was allowed and predicting no change gives 1.03", "least_change_taken_as_resolved": "0.65 eV"}}, "failed": {"barrier for electrons": "an error in a change of 1.63 eV, against a bar of 0.50 and 1.60 for predicting no change"}}, "known_limit": "Against 12 measured cases on GaN and SiC, ten of this method's conduction edges were within about 0.8 eV, as often high as low. MgO's was about 3 eV too low, and that of an oxide of Al and Ti 1.5 eV too high. So a change in the barrier for electrons between insulators was no better than predicting none.", "caveats": ["By our own rule, a cell is partly crystallised if its cations' strongest Bragg peak is over half a perfect crystal's. Glassy ones have 0.15 to 0.4 of it, and some lie between.", "The hybrid's gaps of these glasses can miss those of real films by about 2 eV either way. Silica's is 9.9 eV against a measured 8.9 (Afanas'ev and Stesmans, 2000), and MgO's barriers on GaN are 2.3 eV for holes and 0.1 for electrons, against a measured 1.2 and 2.8 (Supardan and colleagues, 2019)."], "against_photoemission": "This very pair wasn't compared. In the check's TiO₂ on GaN, the insulator's conduction edge over the channel's valence edge is 0.53 eV above one group's measured value, and the barrier for holes is 0.34 eV above one group's measured value. This design may miss by another amount.", "quench_ps": 13.8, "partly_crystallised": false, "strongest_bragg_peak_of_the_cations": 0.216, "barriers_ev": {"electrons": 1.157, "holes": 1.305}, "r2scan_gap_at_one_k_point_ev": 2.304, "largest_force_left_ev_angstrom": 0.043, "structure_from_learned_potential": {"lattice_angstrom": [[9.567, 5.524, 0.0], [-9.567, 5.524, 0.0], [0.0, 0.0, 47.311]], "sites_fractional": [["Ga", 0.0017, 0.4963, 0.5951], ["Ga", 0.168, 0.8281, 0.592], ["Ga", 0.0033, 0.998, 0.592], ["Ga", 0.1666, 0.3323, 0.5935], ["Ga", 0.3369, 0.6673, 0.5938], ["Ga", 0.3351, 0.1665, 0.595], ["Ga", 0.4989, 0.4981, 0.5918], ["Ga", 0.671, 0.8327, 0.5907], ["Ga", 0.5018, 0.0001, 0.5937], ["Ga", 0.6698, 0.3375, 0.5931], ["Ga", 0.8347, 0.666, 0.5949], ["Ga", 0.8319, 0.1653, 0.592], ["N", 0.1681, 0.6616, 0.5802], ["N", 0.3352, 0.9997, 0.5803], ["N", 0.1698, 0.1675, 0.5799], ["N", 0.3327, 0.4996, 0.58], ["N", 0.5023, 0.8341, 0.5792], ["N", 0.499, 0.3302, 0.5796], ["N", 0.6681, 0.6642, 0.5792], ["N", 0.8377, 0.0013, 0.5792], ["N", 0.6658, 0.1677, 0.5799], ["N", 0.8391, 0.5022, 0.5803], ["N", 0.0, 0.8283, 0.5792], ["N", 0.0002, 0.3315, 0.5794], ["Ga", 0.1665, 0.6653, 0.5385], ["Ga", 0.3339, 0.0006, 0.5386], ["Ga", 0.1677, 0.1672, 0.5385], ["Ga", 0.333, 0.5, 0.5384], ["Ga", 0.4997, 0.8335, 0.5381], ["Ga", 0.4995, 0.3321, 0.5383], ["Ga", 0.6674, 0.666, 0.538], ["Ga", 0.8344, 0.0007, 0.5378], ["Ga", 0.6662, 0.1668, 0.5383], ["Ga", 0.8348, 0.5008, 0.5388], ["Ga", 0.9994, 0.8318, 0.5381], ["Ga", 0.0004, 0.3338, 0.5383], ["N", 0.0, 0.5, 0.5246], ["N", 0.1667, 0.8333, 0.5246], ["N", 0.0, 0.0, 0.5246], ["N", 0.1667, 0.3333, 0.5246], ["N", 0.3333, 0.6667, 0.5246], ["N", 0.3333, 0.1667, 0.5246], ["N", 0.5, 0.5, 0.5246], ["N", 0.6667, 0.8333, 0.5246], ["N", 0.5, 0.0, 0.5246], ["N", 0.6667, 0.3333, 0.5246], ["N", 0.8333, 0.6667, 0.5246], ["N", 0.8333, 0.1667, 0.5246], ["Ga", 0.0, 0.5, 0.4833], ["Ga", 0.1667, 0.8333, 0.4833], ["Ga", 0.0, 0.0, 0.4833], ["Ga", 0.1667, 0.3333, 0.4833], ["Ga", 0.3333, 0.6667, 0.4833], ["Ga", 0.3333, 0.1667, 0.4833], ["Ga", 0.5, 0.5, 0.4833], ["Ga", 0.6667, 0.8333, 0.4833], ["Ga", 0.5, 0.0, 0.4833], ["Ga", 0.6667, 0.3333, 0.4833], ["Ga", 0.8333, 0.6667, 0.4833], ["Ga", 0.8333, 0.1667, 0.4833], ["N", 0.1667, 0.6667, 0.4697], ["N", 0.3333, 1.0, 0.4697], ["N", 0.1667, 0.1667, 0.4697], ["N", 0.3333, 0.5, 0.4697], ["N", 0.5, 0.8333, 0.4697], ["N", 0.5, 0.3333, 0.4697], ["N", 0.6667, 0.6667, 0.4697], ["N", 0.8333, 1.0, 0.4697], ["N", 0.6667, 0.1667, 0.4697], ["N", 0.8333, 0.5, 0.4697], ["N", 0.0, 0.8333, 0.4697], ["N", 1.0, 0.3333, 0.4697], ["Ga", 0.1667, 0.6667, 0.4284], ["Ga", 0.3333, 1.0, 0.4284], ["Ga", 0.1667, 0.1667, 0.4284], ["Ga", 0.3333, 0.5, 0.4284], ["Ga", 0.5, 0.8333, 0.4284], ["Ga", 0.5, 0.3333, 0.4284], ["Ga", 0.6667, 0.6667, 0.4284], ["Ga", 0.8333, 1.0, 0.4284], ["Ga", 0.6667, 0.1667, 0.4284], ["Ga", 0.8333, 0.5, 0.4284], ["Ga", 0.0, 0.8333, 0.4284], ["Ga", 1.0, 0.3333, 0.4284], ["N", 0.0, 0.5, 0.4148], ["N", 0.1667, 0.8333, 0.4148], ["N", 0.0, 0.0, 0.4148], ["N", 0.1667, 0.3333, 0.4148], ["N", 0.3333, 0.6667, 0.4148], ["N", 0.3333, 0.1667, 0.4148], ["N", 0.5, 0.5, 0.4148], ["N", 0.6667, 0.8333, 0.4148], ["N", 0.5, 0.0, 0.4148], ["N", 0.6667, 0.3333, 0.4148], ["N", 0.8333, 0.6667, 0.4148], ["N", 0.8333, 0.1667, 0.4148], ["Ga", 0.0, 0.5, 0.3735], ["Ga", 0.1667, 0.8333, 0.3735], ["Ga", 0.0, 0.0, 0.3735], ["Ga", 0.1667, 0.3333, 0.3735], ["Ga", 0.3333, 0.6667, 0.3735], ["Ga", 0.3333, 0.1667, 0.3735], ["Ga", 0.5, 0.5, 0.3735], ["Ga", 0.6667, 0.8333, 0.3735], ["Ga", 0.5, 0.0, 0.3735], ["Ga", 0.6667, 0.3333, 0.3735], ["Ga", 0.8333, 0.6667, 0.3735], ["Ga", 0.8333, 0.1667, 0.3735], ["N", 0.1667, 0.6667, 0.3599], ["N", 0.3333, 1.0, 0.3599], ["N", 0.1667, 0.1667, 0.3599], ["N", 0.3333, 0.5, 0.3599], ["N", 0.5, 0.8333, 0.3599], ["N", 0.5, 0.3333, 0.3599], ["N", 0.6667, 0.6667, 0.3599], ["N", 0.8333, 1.0, 0.3599], ["N", 0.6667, 0.1667, 0.3599], ["N", 0.8333, 0.5, 0.3599], ["N", 0.0, 0.8333, 0.3599], ["N", 1.0, 0.3333, 0.3599], ["H", 0.3333, 1.0, 0.3384], ["H", 0.1667, 0.1667, 0.3384], ["H", 0.3333, 0.5, 0.3384], ["H", 0.5, 0.8333, 0.3384], ["H", 0.6667, 0.6667, 0.3384], ["H", 0.6667, 0.1667, 0.3384], ["H", 0.8333, 0.5, 0.3384], ["H", 0.0, 0.8333, 0.3384], ["H", 1.0, 0.3333, 0.3384], ["Ga", 0.0021, 0.5067, 0.0006], ["Ga", 0.1669, 0.8351, 0.0001], ["Ga", 0.9951, 0.995, 0.0008], ["Ga", 0.167, 0.3363, 0.0016], ["Ga", 0.3365, 0.673, 0.0004], ["Ga", 0.331, 0.1678, 0.9977], ["Ga", 0.5011, 0.5065, 0.0002], ["Ga", 0.6698, 0.8369, 0.0012], ["Ga", 0.512, 0.0056, 0.9992], ["Ga", 0.6685, 0.3372, 0.9968], ["Ga", 0.8341, 0.6686, 0.9999], ["Ga", 0.8378, 0.1699, 0.9993], ["N", 0.1707, 0.6715, 0.0142], ["N", 0.3394, 0.0044, 0.0113], ["N", 0.1646, 0.1649, 0.0133], ["N", 0.3331, 0.5036, 0.0139], ["N", 0.5037, 0.8376, 0.0144], ["N", 0.499, 0.335, 0.0113], ["N", 0.669, 0.6693, 0.0141], ["N", 0.8347, 0.0031, 0.0143], ["N", 0.6727, 0.1749, 0.0129], ["N", 0.8312, 0.501, 0.0131], ["N", 0.001, 0.8338, 0.0143], ["N", 0.0005, 0.338, 0.0135], ["Ga", 0.1674, 0.6673, 0.055], ["Ga", 0.3346, 0.0009, 0.0538], ["Ga", 0.1667, 0.166, 0.0546], ["Ga", 0.3336, 0.5008, 0.055], ["Ga", 0.5005, 0.8341, 0.0551], ["Ga", 0.5002, 0.3332, 0.0537], ["Ga", 0.6673, 0.6671, 0.055], ["Ga", 0.8336, 0.0006, 0.0551], ["Ga", 0.6678, 0.1684, 0.0542], ["Ga", 0.8323, 0.4996, 0.0544], ["Ga", 0.0001, 0.8332, 0.0551], ["Ga", 0.9996, 0.3338, 0.0548], ["N", 0.0, 0.5, 0.0684], ["N", 0.1667, 0.8333, 0.0684], ["N", 0.0, 0.0, 0.0684], ["N", 0.1667, 0.3333, 0.0684], ["N", 0.3333, 0.6667, 0.0684], ["N", 0.3333, 0.1667, 0.0684], ["N", 0.5, 0.5, 0.0684], ["N", 0.6667, 0.8333, 0.0684], ["N", 0.5, 0.0, 0.0684], ["N", 0.6667, 0.3333, 0.0684], ["N", 0.8333, 0.6667, 0.0684], ["N", 0.8333, 0.1667, 0.0684], ["Ga", 0.0, 0.5, 0.1098], ["Ga", 0.1667, 0.8333, 0.1098], ["Ga", 0.0, 0.0, 0.1098], ["Ga", 0.1667, 0.3333, 0.1098], ["Ga", 0.3333, 0.6667, 0.1098], ["Ga", 0.3333, 0.1667, 0.1098], ["Ga", 0.5, 0.5, 0.1098], ["Ga", 0.6667, 0.8333, 0.1098], ["Ga", 0.5, 0.0, 0.1098], ["Ga", 0.6667, 0.3333, 0.1098], ["Ga", 0.8333, 0.6667, 0.1098], ["Ga", 0.8333, 0.1667, 0.1098], ["N", 0.1667, 0.6667, 0.1233], ["N", 0.3333, 1.0, 0.1233], ["N", 0.1667, 0.1667, 0.1233], ["N", 0.3333, 0.5, 0.1233], ["N", 0.5, 0.8333, 0.1233], ["N", 0.5, 0.3333, 0.1233], ["N", 0.6667, 0.6667, 0.1233], ["N", 0.8333, 1.0, 0.1233], ["N", 0.6667, 0.1667, 0.1233], ["N", 0.8333, 0.5, 0.1233], ["N", 0.0, 0.8333, 0.1233], ["N", 1.0, 0.3333, 0.1233], ["Ga", 0.1667, 0.6667, 0.1647], ["Ga", 0.3333, 1.0, 0.1647], ["Ga", 0.1667, 0.1667, 0.1647], ["Ga", 0.3333, 0.5, 0.1647], ["Ga", 0.5, 0.8333, 0.1647], ["Ga", 0.5, 0.3333, 0.1647], ["Ga", 0.6667, 0.6667, 0.1647], ["Ga", 0.8333, 1.0, 0.1647], ["Ga", 0.6667, 0.1667, 0.1647], ["Ga", 0.8333, 0.5, 0.1647], ["Ga", 0.0, 0.8333, 0.1647], ["Ga", 1.0, 0.3333, 0.1647], ["N", 0.0, 0.5, 0.1782], ["N", 0.1667, 0.8333, 0.1782], ["N", 0.0, 0.0, 0.1782], ["N", 0.1667, 0.3333, 0.1782], ["N", 0.3333, 0.6667, 0.1782], ["N", 0.3333, 0.1667, 0.1782], ["N", 0.5, 0.5, 0.1782], ["N", 0.6667, 0.8333, 0.1782], ["N", 0.5, 0.0, 0.1782], ["N", 0.6667, 0.3333, 0.1782], ["N", 0.8333, 0.6667, 0.1782], ["N", 0.8333, 0.1667, 0.1782], ["Ga", 0.0, 0.5, 0.2196], ["Ga", 0.1667, 0.8333, 0.2196], ["Ga", 0.0, 0.0, 0.2196], ["Ga", 0.1667, 0.3333, 0.2196], ["Ga", 0.3333, 0.6667, 0.2196], ["Ga", 0.3333, 0.1667, 0.2196], ["Ga", 0.5, 0.5, 0.2196], ["Ga", 0.6667, 0.8333, 0.2196], ["Ga", 0.5, 0.0, 0.2196], ["Ga", 0.6667, 0.3333, 0.2196], ["Ga", 0.8333, 0.6667, 0.2196], ["Ga", 0.8333, 0.1667, 0.2196], ["N", 0.1667, 0.6667, 0.2331], ["N", 0.3333, 1.0, 0.2331], ["N", 0.1667, 0.1667, 0.2331], ["N", 0.3333, 0.5, 0.2331], ["N", 0.5, 0.8333, 0.2331], ["N", 0.5, 0.3333, 0.2331], ["N", 0.6667, 0.6667, 0.2331], ["N", 0.8333, 1.0, 0.2331], ["N", 0.6667, 0.1667, 0.2331], ["N", 0.8333, 0.5, 0.2331], ["N", 0.0, 0.8333, 0.2331], ["N", 1.0, 0.3333, 0.2331], ["H", 0.3333, 1.0, 0.2547], ["H", 0.1667, 0.1667, 0.2547], ["H", 0.3333, 0.5, 0.2547], ["H", 0.5, 0.8333, 0.2547], ["H", 0.6667, 0.6667, 0.2547], ["H", 0.6667, 0.1667, 0.2547], ["H", 0.8333, 0.5, 0.2547], ["H", 0.0, 0.8333, 0.2547], ["H", 1.0, 0.3333, 0.2547], ["O", 0.1585, 0.332, 0.7165], ["O", 0.1443, 0.2063, 0.9114], ["O", 0.8306, 0.1834, 0.6313], ["Ti", 0.1291, 0.1561, 0.947], ["O", 0.3538, 0.5884, 0.691], ["O", 0.3394, 0.8937, 0.7236], ["O", 0.5579, 0.0157, 0.9611], ["Ti", 0.5295, 0.8403, 0.6464], ["O", 0.1226, 0.9314, 0.682], ["O", 0.0131, 0.5394, 0.9628], ["O", 0.846, 0.1528, 0.9606], ["O", 0.8344, 0.9989, 0.7815], ["Ti", 0.8619, 0.9531, 0.745], ["O", 0.553, 0.8557, 0.9157], ["O", 0.152, 0.8274, 0.9613], ["O", 0.4938, 0.4821, 0.6309], ["O", 0.0194, 0.0578, 0.7254], ["O", 0.6772, 0.8441, 0.6298], ["O", 0.673, 0.3674, 0.6315], ["Ti", 0.2832, 0.5058, 0.7267], ["O", 0.984, 0.9856, 0.9605], ["Ti", 0.3528, 0.5718, 0.8765], ["Sr", 0.1078, 0.4547, 0.9268], ["O", 0.5211, 0.9932, 0.6335], ["O", 0.6537, 0.1225, 0.7943], ["Ti", 0.3723, 0.3685, 0.8321], ["Sr", 0.18, 0.6619, 0.6676], ["O", 0.6472, 0.2425, 0.7189], ["O", 0.9256, 0.322, 0.7739], ["Sr", 0.895, 0.431, 0.7329], ["Sr", 0.1902, 0.9896, 0.7327], ["O", 0.9308, 0.831, 0.7589], ["Ti", 0.5465, 0.6852, 0.7043], ["O", 0.817, 0.9609, 0.9122], ["Sr", 0.4242, 0.3746, 0.9252], ["O", 0.1751, 0.8251, 0.6313], ["Ti", 0.6448, 0.5058, 0.6494], ["O", 0.4596, 0.5241, 0.7308], ["Sr", 0.3102, 0.3253, 0.6693], ["O", 0.6371, 0.6519, 0.7793], ["O", 0.3648, 0.5631, 0.9146], ["Ti", 0.6636, 0.8174, 0.8863], ["Ti", 0.765, 0.6581, 0.7544], ["O", 0.1476, 0.6983, 0.9135], ["Ti", 0.4608, 0.6481, 0.7785], ["O", 0.1581, 0.3207, 0.9627], ["Ti", 0.0178, 0.6812, 0.9395], ["O", 0.6782, 0.8412, 0.9619], ["O", 0.8054, 0.6548, 0.6341], ["Ti", 0.9786, 0.191, 0.7063], ["O", 0.1952, 0.2411, 0.833], ["O", 0.8978, 0.2225, 0.8281], ["O", 0.1821, 0.7906, 0.7712], ["Sr", 0.5584, 0.9544, 0.8354], ["O", 0.1524, 0.3296, 0.6328], ["O", 0.6077, 0.3776, 0.8981], ["O", 0.5007, 0.545, 0.9624], ["Ti", 0.5102, 0.6959, 0.9428], ["Sr", 0.3552, 0.8914, 0.9321], ["Sr", 0.991, 0.1418, 0.8683], ["O", 0.3152, 0.1451, 0.6347], ["O", 0.727, 0.7883, 0.727], ["Sr", 0.7865, 0.8056, 0.8192], ["O", 0.3827, 0.2265, 0.7259], ["O", 0.852, 0.69, 0.9612], ["O", 0.0071, 0.8104, 0.8233], ["O", 0.631, 0.6331, 0.679], ["Ti", 0.2739, 0.7417, 0.7445], ["O", 0.1744, 0.5011, 0.8678], ["Ti", 0.166, 0.9727, 0.6464], ["O", 0.7936, 0.5026, 0.8541], ["Sr", 0.8468, 0.8687, 0.6677], ["O", 0.4144, 0.4429, 0.8688], ["O", 0.5565, 0.3639, 0.679], ["O", 0.2968, 0.1664, 0.9582], ["O", 0.5768, 0.8553, 0.6836], ["Ti", 0.8391, 0.8157, 0.9348], ["Sr", 0.7634, 0.3859, 0.8112], ["Ti", 0.0272, 0.7116, 0.7963], ["O", 0.3649, 0.6941, 0.633], ["O", 0.8538, 0.5838, 0.7785], ["Sr", 0.5787, 0.0188, 0.7426], ["O", 0.6632, 0.6938, 0.9174], ["Sr", 0.6519, 0.1987, 0.6655], ["O", 0.9551, 0.7877, 0.9131], ["Ti", 0.557, 0.3419, 0.7174], ["O", 0.4581, 0.7525, 0.7427], ["O", 0.6624, 0.342, 0.9575], ["Ti", 0.8339, 0.1619, 0.7933], ["Ti", 0.6355, 0.4854, 0.8651], ["O", 0.3848, 0.5045, 0.809], ["O", 0.2629, 0.55, 0.7654], ["O", 0.4769, 0.7514, 0.8663], ["Ti", 0.7237, 0.3417, 0.9217], ["O", 0.4993, 0.7911, 0.7991], ["O", 0.9341, 0.3267, 0.6866], ["Ti", 0.7053, 0.0329, 0.9375], ["O", 0.6799, 0.6716, 0.8636], ["O", 0.7081, 0.1681, 0.9128], ["Sr", 0.1295, 0.432, 0.8103], ["O", 0.3672, 0.705, 0.9618], ["O", 0.7521, 0.9418, 0.857], ["Sr", 0.0235, 0.6555, 0.8681], ["O", 0.7209, 0.5157, 0.7298], ["O", 0.9962, 0.1421, 0.6721], ["O", 0.8093, 0.0814, 0.726], ["O", 0.0152, 0.4764, 0.6343], ["O", 0.5393, 0.3616, 0.8328], ["O", 0.1534, 0.6008, 0.721], ["Ti", 0.9874, 0.3042, 0.6492], ["O", 0.039, 0.5853, 0.8173], ["O", 0.0153, 0.9704, 0.63], ["O", 0.8915, 0.4826, 0.9139]]}, "structure_after_r2scan": {"lattice_angstrom": [[9.567, 5.524, 0.0], [-9.567, 5.524, 0.0], [0.0, 0.0, 47.311]], "sites_fractional": [["Ga", 0.0009, 0.4958, 0.5954], ["Ga", 0.166, 0.8267, 0.5925], ["Ga", 0.0017, 0.9964, 0.5921], ["Ga", 0.1642, 0.3305, 0.5932], ["Ga", 0.3353, 0.6657, 0.5938], ["Ga", 0.3331, 0.1648, 0.5946], ["Ga", 0.4973, 0.4969, 0.5917], ["Ga", 0.6698, 0.8319, 0.591], ["Ga", 0.4997, 0.9979, 0.5936], ["Ga", 0.6677, 0.3369, 0.5931], ["Ga", 0.8321, 0.6643, 0.5952], ["Ga", 0.8305, 0.1652, 0.5922], ["N", 0.1671, 0.6611, 0.5802], ["N", 0.3333, 0.9979, 0.5802], ["N", 0.1679, 0.1658, 0.5798], ["N", 0.331, 0.4982, 0.5799], ["N", 0.5012, 0.8326, 0.5792], ["N", 0.4974, 0.3295, 0.5794], ["N", 0.6666, 0.6633, 0.5792], ["N", 0.8363, 0.0009, 0.5794], ["N", 0.6639, 0.1667, 0.58], ["N", 0.8379, 0.5012, 0.5805], ["N", 0.9983, 0.8268, 0.5793], ["N", 0.9985, 0.331, 0.5793], ["Ga", 0.1663, 0.6653, 0.5387], ["Ga", 0.3336, 0.0002, 0.5387], ["Ga", 0.1674, 0.167, 0.5385], ["Ga", 0.3327, 0.4999, 0.5384], ["Ga", 0.4997, 0.8333, 0.5381], ["Ga", 0.4993, 0.3321, 0.5383], ["Ga", 0.6673, 0.666, 0.5381], ["Ga", 0.8343, 0.0007, 0.538], ["Ga", 0.6659, 0.1668, 0.5384], ["Ga", 0.8348, 0.5009, 0.539], ["Ga", 0.9992, 0.8316, 0.5383], ["Ga", 0.0001, 0.3338, 0.5383], ["N", 0.0, 0.5, 0.5246], ["N", 0.1667, 0.8333, 0.5246], ["N", 0.0, 0.0, 0.5246], ["N", 0.1667, 0.3333, 0.5246], ["N", 0.3333, 0.6667, 0.5246], ["N", 0.3333, 0.1667, 0.5246], ["N", 0.5, 0.5, 0.5246], ["N", 0.6667, 0.8333, 0.5246], ["N", 0.5, 0.0, 0.5246], ["N", 0.6667, 0.3333, 0.5246], ["N", 0.8333, 0.6667, 0.5246], ["N", 0.8333, 0.1667, 0.5246], ["Ga", 0.0, 0.5, 0.4833], ["Ga", 0.1667, 0.8333, 0.4833], ["Ga", 0.0, 0.0, 0.4833], ["Ga", 0.1667, 0.3333, 0.4833], ["Ga", 0.3333, 0.6667, 0.4833], ["Ga", 0.3333, 0.1667, 0.4833], ["Ga", 0.5, 0.5, 0.4833], ["Ga", 0.6667, 0.8333, 0.4833], ["Ga", 0.5, 0.0, 0.4833], ["Ga", 0.6667, 0.3333, 0.4833], ["Ga", 0.8333, 0.6667, 0.4833], ["Ga", 0.8333, 0.1667, 0.4833], ["N", 0.1667, 0.6667, 0.4697], ["N", 0.3333, 1.0, 0.4697], ["N", 0.1667, 0.1667, 0.4697], ["N", 0.3333, 0.5, 0.4697], ["N", 0.5, 0.8333, 0.4697], ["N", 0.5, 0.3333, 0.4697], ["N", 0.6667, 0.6667, 0.4697], ["N", 0.8333, 1.0, 0.4697], ["N", 0.6667, 0.1667, 0.4697], ["N", 0.8333, 0.5, 0.4697], ["N", 0.0, 0.8333, 0.4697], ["N", 1.0, 0.3333, 0.4697], ["Ga", 0.1667, 0.6667, 0.4284], ["Ga", 0.3333, 1.0, 0.4284], ["Ga", 0.1667, 0.1667, 0.4284], ["Ga", 0.3333, 0.5, 0.4284], ["Ga", 0.5, 0.8333, 0.4284], ["Ga", 0.5, 0.3333, 0.4284], ["Ga", 0.6667, 0.6667, 0.4284], ["Ga", 0.8333, 1.0, 0.4284], ["Ga", 0.6667, 0.1667, 0.4284], ["Ga", 0.8333, 0.5, 0.4284], ["Ga", 0.0, 0.8333, 0.4284], ["Ga", 1.0, 0.3333, 0.4284], ["N", 0.0, 0.5, 0.4148], ["N", 0.1667, 0.8333, 0.4148], ["N", 0.0, 0.0, 0.4148], ["N", 0.1667, 0.3333, 0.4148], ["N", 0.3333, 0.6667, 0.4148], ["N", 0.3333, 0.1667, 0.4148], ["N", 0.5, 0.5, 0.4148], ["N", 0.6667, 0.8333, 0.4148], ["N", 0.5, 0.0, 0.4148], ["N", 0.6667, 0.3333, 0.4148], ["N", 0.8333, 0.6667, 0.4148], ["N", 0.8333, 0.1667, 0.4148], ["Ga", 0.0, 0.5, 0.3735], ["Ga", 0.1667, 0.8333, 0.3735], ["Ga", 0.0, 0.0, 0.3735], ["Ga", 0.1667, 0.3333, 0.3735], ["Ga", 0.3333, 0.6667, 0.3735], ["Ga", 0.3333, 0.1667, 0.3735], ["Ga", 0.5, 0.5, 0.3735], ["Ga", 0.6667, 0.8333, 0.3735], ["Ga", 0.5, 0.0, 0.3735], ["Ga", 0.6667, 0.3333, 0.3735], ["Ga", 0.8333, 0.6667, 0.3735], ["Ga", 0.8333, 0.1667, 0.3735], ["N", 0.1667, 0.6667, 0.3599], ["N", 0.3333, 1.0, 0.3599], ["N", 0.1667, 0.1667, 0.3599], ["N", 0.3333, 0.5, 0.3599], ["N", 0.5, 0.8333, 0.3599], ["N", 0.5, 0.3333, 0.3599], ["N", 0.6667, 0.6667, 0.3599], ["N", 0.8333, 1.0, 0.3599], ["N", 0.6667, 0.1667, 0.3599], ["N", 0.8333, 0.5, 0.3599], ["N", 0.0, 0.8333, 0.3599], ["N", 1.0, 0.3333, 0.3599], ["H", 0.3333, 1.0, 0.3384], ["H", 0.1667, 0.1667, 0.3384], ["H", 0.3333, 0.5, 0.3384], ["H", 0.5, 0.8333, 0.3384], ["H", 0.6667, 0.6667, 0.3384], ["H", 0.6667, 0.1667, 0.3384], ["H", 0.8333, 0.5, 0.3384], ["H", 0.0, 0.8333, 0.3384], ["H", 1.0, 0.3333, 0.3384], ["Ga", 0.9991, 0.5073, 0.0], ["Ga", 0.1678, 0.8369, 0.0008], ["Ga", 0.9944, 0.9955, 0.0007], ["Ga", 0.1653, 0.3352, 0.0015], ["Ga", 0.3348, 0.6713, 0.0003], ["Ga", 0.331, 0.168, 0.9979], ["Ga", 0.5, 0.5055, 0.0003], ["Ga", 0.6676, 0.8362, 0.0012], ["Ga", 0.5084, 0.0035, 0.9997], ["Ga", 0.6678, 0.3361, 0.9959], ["Ga", 0.8328, 0.6689, 0.0004], ["Ga", 0.8347, 0.1694, 0.9987], ["N", 0.1688, 0.6708, 0.0139], ["N", 0.3386, 0.0051, 0.012], ["N", 0.1641, 0.1649, 0.0133], ["N", 0.3317, 0.5024, 0.0138], ["N", 0.5013, 0.8353, 0.0144], ["N", 0.4996, 0.335, 0.0112], ["N", 0.6677, 0.6694, 0.0141], ["N", 0.8334, 0.0034, 0.014], ["N", 0.6706, 0.1738, 0.0127], ["N", 0.8291, 0.5004, 0.013], ["N", 0.0007, 0.8345, 0.0144], ["N", 0.9986, 0.3383, 0.0128], ["Ga", 0.1671, 0.667, 0.0549], ["Ga", 0.3346, 0.0012, 0.0541], ["Ga", 0.1665, 0.166, 0.0546], ["Ga", 0.3333, 0.5007, 0.0549], ["Ga", 0.5001, 0.8337, 0.0551], ["Ga", 0.5005, 0.3333, 0.0536], ["Ga", 0.6671, 0.6671, 0.055], ["Ga", 0.8334, 0.0008, 0.055], ["Ga", 0.6676, 0.1684, 0.054], ["Ga", 0.8319, 0.4993, 0.0543], ["Ga", 0.9999, 0.8334, 0.0552], ["Ga", 0.9992, 0.3338, 0.0544], ["N", 0.0, 0.5, 0.0684], ["N", 0.1667, 0.8333, 0.0684], ["N", 0.0, 0.0, 0.0684], ["N", 0.1667, 0.3333, 0.0684], ["N", 0.3333, 0.6667, 0.0684], ["N", 0.3333, 0.1667, 0.0684], ["N", 0.5, 0.5, 0.0684], ["N", 0.6667, 0.8333, 0.0684], ["N", 0.5, 0.0, 0.0684], ["N", 0.6667, 0.3333, 0.0684], ["N", 0.8333, 0.6667, 0.0684], ["N", 0.8333, 0.1667, 0.0684], ["Ga", 0.0, 0.5, 0.1098], ["Ga", 0.1667, 0.8333, 0.1098], ["Ga", 0.0, 0.0, 0.1098], ["Ga", 0.1667, 0.3333, 0.1098], ["Ga", 0.3333, 0.6667, 0.1098], ["Ga", 0.3333, 0.1667, 0.1098], ["Ga", 0.5, 0.5, 0.1098], ["Ga", 0.6667, 0.8333, 0.1098], ["Ga", 0.5, 0.0, 0.1098], ["Ga", 0.6667, 0.3333, 0.1098], ["Ga", 0.8333, 0.6667, 0.1098], ["Ga", 0.8333, 0.1667, 0.1098], ["N", 0.1667, 0.6667, 0.1233], ["N", 0.3333, 1.0, 0.1233], ["N", 0.1667, 0.1667, 0.1233], ["N", 0.3333, 0.5, 0.1233], ["N", 0.5, 0.8333, 0.1233], ["N", 0.5, 0.3333, 0.1233], ["N", 0.6667, 0.6667, 0.1233], ["N", 0.8333, 1.0, 0.1233], ["N", 0.6667, 0.1667, 0.1233], ["N", 0.8333, 0.5, 0.1233], ["N", 0.0, 0.8333, 0.1233], ["N", 1.0, 0.3333, 0.1233], ["Ga", 0.1667, 0.6667, 0.1647], ["Ga", 0.3333, 1.0, 0.1647], ["Ga", 0.1667, 0.1667, 0.1647], ["Ga", 0.3333, 0.5, 0.1647], ["Ga", 0.5, 0.8333, 0.1647], ["Ga", 0.5, 0.3333, 0.1647], ["Ga", 0.6667, 0.6667, 0.1647], ["Ga", 0.8333, 1.0, 0.1647], ["Ga", 0.6667, 0.1667, 0.1647], ["Ga", 0.8333, 0.5, 0.1647], ["Ga", 0.0, 0.8333, 0.1647], ["Ga", 1.0, 0.3333, 0.1647], ["N", 0.0, 0.5, 0.1782], ["N", 0.1667, 0.8333, 0.1782], ["N", 0.0, 0.0, 0.1782], ["N", 0.1667, 0.3333, 0.1782], ["N", 0.3333, 0.6667, 0.1782], ["N", 0.3333, 0.1667, 0.1782], ["N", 0.5, 0.5, 0.1782], ["N", 0.6667, 0.8333, 0.1782], ["N", 0.5, 0.0, 0.1782], ["N", 0.6667, 0.3333, 0.1782], ["N", 0.8333, 0.6667, 0.1782], ["N", 0.8333, 0.1667, 0.1782], ["Ga", 0.0, 0.5, 0.2196], ["Ga", 0.1667, 0.8333, 0.2196], ["Ga", 0.0, 0.0, 0.2196], ["Ga", 0.1667, 0.3333, 0.2196], ["Ga", 0.3333, 0.6667, 0.2196], ["Ga", 0.3333, 0.1667, 0.2196], ["Ga", 0.5, 0.5, 0.2196], ["Ga", 0.6667, 0.8333, 0.2196], ["Ga", 0.5, 0.0, 0.2196], ["Ga", 0.6667, 0.3333, 0.2196], ["Ga", 0.8333, 0.6667, 0.2196], ["Ga", 0.8333, 0.1667, 0.2196], ["N", 0.1667, 0.6667, 0.2331], ["N", 0.3333, 1.0, 0.2331], ["N", 0.1667, 0.1667, 0.2331], ["N", 0.3333, 0.5, 0.2331], ["N", 0.5, 0.8333, 0.2331], ["N", 0.5, 0.3333, 0.2331], ["N", 0.6667, 0.6667, 0.2331], ["N", 0.8333, 1.0, 0.2331], ["N", 0.6667, 0.1667, 0.2331], ["N", 0.8333, 0.5, 0.2331], ["N", 0.0, 0.8333, 0.2331], ["N", 1.0, 0.3333, 0.2331], ["H", 0.3333, 1.0, 0.2547], ["H", 0.1667, 0.1667, 0.2547], ["H", 0.3333, 0.5, 0.2547], ["H", 0.5, 0.8333, 0.2547], ["H", 0.6667, 0.6667, 0.2547], ["H", 0.6667, 0.1667, 0.2547], ["H", 0.8333, 0.5, 0.2547], ["H", 0.0, 0.8333, 0.2547], ["H", 1.0, 0.3333, 0.2547], ["O", 0.1652, 0.3193, 0.7149], ["O", 0.1464, 0.1998, 0.911], ["O", 0.826, 0.1846, 0.6313], ["Ti", 0.1314, 0.1547, 0.9468], ["O", 0.3525, 0.5789, 0.691], ["O", 0.3247, 0.8768, 0.72], ["O", 0.5436, 0.0008, 0.9618], ["Ti", 0.5256, 0.8351, 0.6466], ["O", 0.1221, 0.9359, 0.6822], ["O", 0.0036, 0.5447, 0.962], ["O", 0.832, 0.1518, 0.9598], ["O", 0.8366, 0.9882, 0.7816], ["Ti", 0.8591, 0.9444, 0.7448], ["O", 0.5426, 0.8423, 0.9159], ["O", 0.162, 0.8399, 0.9617], ["O", 0.4897, 0.4808, 0.6307], ["O", 0.0198, 0.0537, 0.7259], ["O", 0.6745, 0.8415, 0.6301], ["O", 0.6671, 0.3657, 0.6314], ["Ti", 0.2734, 0.4946, 0.7265], ["O", 0.9823, 0.9884, 0.9607], ["Ti", 0.3505, 0.5614, 0.8756], ["Sr", 0.1136, 0.462, 0.9285], ["O", 0.5151, 0.9864, 0.6332], ["O", 0.6464, 0.1091, 0.7905], ["Ti", 0.3625, 0.3481, 0.8312], ["Sr", 0.1831, 0.6616, 0.6688], ["O", 0.6616, 0.2427, 0.7146], ["O", 0.9266, 0.3076, 0.7719], ["Sr", 0.8991, 0.4283, 0.7325], ["Sr", 0.1914, 0.9867, 0.7342], ["O", 0.9321, 0.8223, 0.7565], ["Ti", 0.5425, 0.6802, 0.7051], ["O", 0.8087, 0.9569, 0.9126], ["Sr", 0.4322, 0.3717, 0.9253], ["O", 0.1727, 0.8228, 0.6318], ["Ti", 0.6377, 0.5017, 0.6499], ["O", 0.4582, 0.531, 0.7334], ["Sr", 0.3047, 0.3264, 0.6675], ["O", 0.6414, 0.6303, 0.7791], ["O", 0.3657, 0.5549, 0.9137], ["Ti", 0.6533, 0.8067, 0.8862], ["Ti", 0.7696, 0.6486, 0.7535], ["O", 0.1363, 0.6948, 0.9141], ["Ti", 0.4631, 0.6292, 0.7772], ["O", 0.1525, 0.316, 0.9626], ["Ti", 0.0228, 0.6992, 0.9416], ["O", 0.6715, 0.838, 0.9619], ["O", 0.7978, 0.6507, 0.6342], ["Ti", 0.9762, 0.1814, 0.7061], ["O", 0.1829, 0.227, 0.833], ["O", 0.882, 0.2111, 0.8266], ["O", 0.1906, 0.7896, 0.7714], ["Sr", 0.5561, 0.9416, 0.8329], ["O", 0.1461, 0.324, 0.6323], ["O", 0.6121, 0.3721, 0.8966], ["O", 0.4987, 0.5397, 0.9624], ["Ti", 0.5025, 0.6875, 0.9425], ["Sr", 0.3559, 0.8915, 0.9294], ["Sr", 0.98, 0.1397, 0.8692], ["O", 0.3127, 0.1437, 0.6341], ["O", 0.7222, 0.7792, 0.727], ["Sr", 0.7776, 0.7874, 0.8198], ["O", 0.4101, 0.2124, 0.7341], ["O", 0.8523, 0.695, 0.9618], ["O", 0.0021, 0.7974, 0.8206], ["O", 0.6258, 0.627, 0.6794], ["Ti", 0.2753, 0.7367, 0.7439], ["O", 0.172, 0.493, 0.8675], ["Ti", 0.1642, 0.9721, 0.6464], ["O", 0.7864, 0.508, 0.8496], ["Sr", 0.8438, 0.8623, 0.6679], ["O", 0.4068, 0.4291, 0.8671], ["O", 0.5383, 0.3518, 0.679], ["O", 0.2999, 0.1683, 0.9585], ["O", 0.5682, 0.849, 0.6841], ["Ti", 0.8336, 0.8169, 0.9348], ["Sr", 0.7516, 0.3723, 0.8091], ["Ti", 0.0298, 0.6987, 0.7955], ["O", 0.3619, 0.6886, 0.633], ["O", 0.8624, 0.5708, 0.7754], ["Sr", 0.5711, 0.0199, 0.7389], ["O", 0.6606, 0.6896, 0.9178], ["Sr", 0.6438, 0.193, 0.6634], ["O", 0.9531, 0.7901, 0.9142], ["Ti", 0.5636, 0.333, 0.717], ["O", 0.458, 0.7588, 0.7442], ["O", 0.6661, 0.3369, 0.9564], ["Ti", 0.8269, 0.1489, 0.7914], ["Ti", 0.6261, 0.4728, 0.8636], ["O", 0.3797, 0.4809, 0.8066], ["O", 0.2626, 0.5427, 0.765], ["O", 0.4674, 0.744, 0.8661], ["Ti", 0.7178, 0.3183, 0.92], ["O", 0.5181, 0.768, 0.8003], ["O", 0.9453, 0.3292, 0.687], ["Ti", 0.6923, 0.0199, 0.9384], ["O", 0.6612, 0.6574, 0.8642], ["O", 0.6637, 0.1331, 0.9123], ["Sr", 0.1244, 0.4147, 0.8086], ["O", 0.3557, 0.691, 0.9611], ["O", 0.7456, 0.9305, 0.8571], ["Sr", 0.0155, 0.6122, 0.8684], ["O", 0.7217, 0.5089, 0.7275], ["O", 0.984, 0.1311, 0.6716], ["O", 0.8059, 0.0705, 0.7254], ["O", 0.0142, 0.4763, 0.6345], ["O", 0.5278, 0.3383, 0.8327], ["O", 0.153, 0.5871, 0.721], ["Ti", 0.9845, 0.3036, 0.6495], ["O", 0.0393, 0.5711, 0.8167], ["O", 0.0121, 0.967, 0.63], ["O", 0.889, 0.4208, 0.9075]]}, "definitions": "The barrier for holes is the channel's valence edge less the insulator's, and that for electrons is the insulator's conduction edge less the channel's. By our own rule, the glass's valence edge passes over one filled level for every 20 anions, which in oxides usually puts it 0.2 to 0.7 eV under the highest, and with nitrogen can put it further. Its conduction edge passes over up to as many empty levels that are spread over fewer than ten atoms.", "run_times": ["r²SCAN and HSE06 on the channel's crystal (4 atoms): 11 s on 16 vCPUs (Intel Xeon).", "melt, quench and vibrations of the glass with PET-MAD, 6 runs (104 atoms): 2,027 to 2,237 s each on 4 vCPUs (AMD EPYC).", "r²SCAN relaxation of the glass in the DFT code, 6 runs (104 atoms): 113 to 345 s each on 16 vCPUs (AMD EPYC).", "levels of the glass in the DFT code, once with HSE06 and twice with dielectric-dependent PBE0, 6 runs (104 atoms): 245 to 674 s each on 16 vCPUs (AMD EPYC, Intel Xeon).", "melt and quench of the insulator on the channel with PET-MAD, 10 runs (281 atoms): 1,000 to 1,819 s each on 16 vCPUs (AMD EPYC).", "r²SCAN relaxation of the stack in the DFT code, 10 runs (371 atoms): 382 to 2,041 s each on 16 vCPUs (AMD EPYC, Intel Xeon)."]}